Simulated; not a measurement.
{"material": "amorphous Sn₀.₇Si₀.₃O₂ on GaN", "family": "amorphous insulators on GaN and silicon carbide", "design": {"channel": "GaN", "host": "Sn", "guest": "Si", "share": 0.3, "nitrogen": 0}, "what": "one periodic stack of amorphous Sn₀.₇Si₀.₃O₂ and GaN(0001), with two interfaces", "formula": "Ga120Sn28H18N120O89Si12", "method": "Quenched from the melt with the learned potential PET-MAD, and partly relaxed in r²SCAN with the channel's inner planes held. The barriers use this stack's line-up, HSE06 edges for the channel, and dielectric-dependent PBE0 edges for the vibrating glass. The channel is two mirrored halves, whose backs are capped with hydrogen and face each other across a gap.", "check_against_measurements": {"summary": "Barriers for holes were compared with 18 photoemission values from three groups, mostly of simple oxides on GaN. A change of insulator within one group's values was 0.63 eV off, against 1.03 eV for predicting no change, but among the metal oxides alone it was hardly better than predicting no change. Barriers for electrons failed the same check (1.6 eV off, no better than no change), and oxynitrides, the interface's own dipole and the other properties are unchecked.", "properties": {"barrier for holes": {"bar": "missed, with an error in a change of 0.63 eV, where 0.5 was allowed and predicting no change gives 1.03", "least_change_taken_as_resolved": "0.65 eV"}}, "failed": {"barrier for electrons": "an error in a change of 1.63 eV, against a bar of 0.50 and 1.60 for predicting no change"}}, "known_limit": "Against 12 measured cases on GaN and SiC, ten of this method's conduction edges were within about 0.8 eV, as often high as low. MgO's was about 3 eV too low, and that of an oxide of Al and Ti 1.5 eV too high. So a change in the barrier for electrons between insulators was no better than predicting none.", "caveats": ["By our own rule, a cell is partly crystallised if its cations' strongest Bragg peak is over half a perfect crystal's. Glassy ones have 0.15 to 0.4 of it, and some lie between.", "The hybrid's gaps of these glasses can miss those of real films by about 2 eV either way. Silica's is 9.9 eV against a measured 8.9 (Afanas'ev and Stesmans, 2000), and MgO's barriers on GaN are 2.3 eV for holes and 0.1 for electrons, against a measured 1.2 and 2.8 (Supardan and colleagues, 2019)."], "quench_ps": 13.8, "partly_crystallised": false, "strongest_bragg_peak_of_the_cations": 0.22, "barriers_ev": {"electrons": 0.027, "holes": 1.219}, "r2scan_gap_at_one_k_point_ev": 2.25, "largest_force_left_ev_angstrom": 0.081, "structure_from_learned_potential": {"lattice_angstrom": [[9.567, 5.524, 0.0], [-9.567, 5.524, 0.0], [0.0, 0.0, 47.599]], "sites_fractional": [["Ga", 0.0017, 0.4967, 0.5895], ["Ga", 0.1626, 0.8339, 0.5897], ["Ga", 0.9974, 0.0008, 0.5899], ["Ga", 0.1651, 0.3365, 0.589], ["Ga", 0.3322, 0.6663, 0.5906], ["Ga", 0.3324, 0.1684, 0.5892], ["Ga", 0.4978, 0.502, 0.5874], ["Ga", 0.6647, 0.8365, 0.5908], ["Ga", 0.4994, 0.0008, 0.5882], ["Ga", 0.6656, 0.3321, 0.5877], ["Ga", 0.8266, 0.6596, 0.5879], ["Ga", 0.8307, 0.1692, 0.5915], ["N", 0.1684, 0.6713, 0.5765], ["N", 0.3307, 0.9999, 0.5762], ["N", 0.1645, 0.167, 0.5763], ["N", 0.3313, 0.5013, 0.5755], ["N", 0.4972, 0.8335, 0.5758], ["N", 0.4986, 0.3344, 0.5751], ["N", 0.6643, 0.67, 0.5755], ["N", 0.8335, 0.0038, 0.577], ["N", 0.6649, 0.166, 0.5754], ["N", 0.8355, 0.4963, 0.5751], ["N", 0.9941, 0.8312, 0.5767], ["N", 0.9976, 0.3289, 0.5753], ["Ga", 0.1675, 0.6675, 0.5354], ["Ga", 0.3331, 0.9999, 0.5351], ["Ga", 0.1662, 0.1668, 0.5352], ["Ga", 0.3327, 0.5004, 0.5347], ["Ga", 0.4996, 0.8329, 0.5352], ["Ga", 0.4996, 0.3331, 0.5345], ["Ga", 0.6664, 0.6679, 0.5348], ["Ga", 0.8334, 0.001, 0.5358], ["Ga", 0.6672, 0.1665, 0.5347], ["Ga", 0.8343, 0.4992, 0.5346], ["Ga", 0.9995, 0.8334, 0.5352], ["Ga", 0.9993, 0.3321, 0.535], ["N", 0.0, 0.5, 0.5214], ["N", 0.1667, 0.8333, 0.5214], ["N", 0.0, 0.0, 0.5214], ["N", 0.1667, 0.3333, 0.5214], ["N", 0.3333, 0.6667, 0.5214], ["N", 0.3333, 0.1667, 0.5214], ["N", 0.5, 0.5, 0.5214], ["N", 0.6667, 0.8333, 0.5214], ["N", 0.5, 0.0, 0.5214], ["N", 0.6667, 0.3333, 0.5214], ["N", 0.8333, 0.6667, 0.5214], ["N", 0.8333, 0.1667, 0.5214], ["Ga", 0.0, 0.5, 0.4803], ["Ga", 0.1667, 0.8333, 0.4803], ["Ga", 0.0, 0.0, 0.4803], ["Ga", 0.1667, 0.3333, 0.4803], ["Ga", 0.3333, 0.6667, 0.4803], ["Ga", 0.3333, 0.1667, 0.4803], ["Ga", 0.5, 0.5, 0.4803], ["Ga", 0.6667, 0.8333, 0.4803], ["Ga", 0.5, 0.0, 0.4803], ["Ga", 0.6667, 0.3333, 0.4803], ["Ga", 0.8333, 0.6667, 0.4803], ["Ga", 0.8333, 0.1667, 0.4803], ["N", 0.1667, 0.6667, 0.4669], ["N", 0.3333, 1.0, 0.4669], ["N", 0.1667, 0.1667, 0.4669], ["N", 0.3333, 0.5, 0.4669], ["N", 0.5, 0.8333, 0.4669], ["N", 0.5, 0.3333, 0.4669], ["N", 0.6667, 0.6667, 0.4669], ["N", 0.8333, 1.0, 0.4669], ["N", 0.6667, 0.1667, 0.4669], ["N", 0.8333, 0.5, 0.4669], ["N", 0.0, 0.8333, 0.4669], ["N", 1.0, 0.3333, 0.4669], ["Ga", 0.1667, 0.6667, 0.4258], ["Ga", 0.3333, 1.0, 0.4258], ["Ga", 0.1667, 0.1667, 0.4258], ["Ga", 0.3333, 0.5, 0.4258], ["Ga", 0.5, 0.8333, 0.4258], ["Ga", 0.5, 0.3333, 0.4258], ["Ga", 0.6667, 0.6667, 0.4258], ["Ga", 0.8333, 1.0, 0.4258], ["Ga", 0.6667, 0.1667, 0.4258], ["Ga", 0.8333, 0.5, 0.4258], ["Ga", 0.0, 0.8333, 0.4258], ["Ga", 1.0, 0.3333, 0.4258], ["N", 0.0, 0.5, 0.4123], ["N", 0.1667, 0.8333, 0.4123], ["N", 0.0, 0.0, 0.4123], ["N", 0.1667, 0.3333, 0.4123], ["N", 0.3333, 0.6667, 0.4123], ["N", 0.3333, 0.1667, 0.4123], ["N", 0.5, 0.5, 0.4123], ["N", 0.6667, 0.8333, 0.4123], ["N", 0.5, 0.0, 0.4123], ["N", 0.6667, 0.3333, 0.4123], ["N", 0.8333, 0.6667, 0.4123], ["N", 0.8333, 0.1667, 0.4123], ["Ga", 0.0, 0.5, 0.3712], ["Ga", 0.1667, 0.8333, 0.3712], ["Ga", 0.0, 0.0, 0.3712], ["Ga", 0.1667, 0.3333, 0.3712], ["Ga", 0.3333, 0.6667, 0.3712], ["Ga", 0.3333, 0.1667, 0.3712], ["Ga", 0.5, 0.5, 0.3712], ["Ga", 0.6667, 0.8333, 0.3712], ["Ga", 0.5, 0.0, 0.3712], ["Ga", 0.6667, 0.3333, 0.3712], ["Ga", 0.8333, 0.6667, 0.3712], ["Ga", 0.8333, 0.1667, 0.3712], ["N", 0.1667, 0.6667, 0.3578], ["N", 0.3333, 1.0, 0.3578], ["N", 0.1667, 0.1667, 0.3578], ["N", 0.3333, 0.5, 0.3578], ["N", 0.5, 0.8333, 0.3578], ["N", 0.5, 0.3333, 0.3578], ["N", 0.6667, 0.6667, 0.3578], ["N", 0.8333, 1.0, 0.3578], ["N", 0.6667, 0.1667, 0.3578], ["N", 0.8333, 0.5, 0.3578], ["N", 0.0, 0.8333, 0.3578], ["N", 1.0, 0.3333, 0.3578], ["H", 0.3333, 1.0, 0.3363], ["H", 0.1667, 0.1667, 0.3363], ["H", 0.3333, 0.5, 0.3363], ["H", 0.5, 0.8333, 0.3363], ["H", 0.6667, 0.6667, 0.3363], ["H", 0.6667, 0.1667, 0.3363], ["H", 0.8333, 0.5, 0.3363], ["H", 0.0, 0.8333, 0.3363], ["H", 1.0, 0.3333, 0.3363], ["Ga", 0.0166, 0.5076, 0.9965], ["Ga", 0.1682, 0.8379, 0.0008], ["Ga", 0.0011, 0.0029, 0.0018], ["Ga", 0.1726, 0.3386, 0.0025], ["Ga", 0.3424, 0.6706, 0.0017], ["Ga", 0.3322, 0.1697, 0.0013], ["Ga", 0.5029, 0.502, 0.9982], ["Ga", 0.6742, 0.8377, 0.0017], ["Ga", 0.4998, 0.9984, 0.0002], ["Ga", 0.6634, 0.328, 0.9977], ["Ga", 0.8362, 0.6675, 0.9977], ["Ga", 0.8406, 0.1695, 0.9985], ["N", 0.1744, 0.6734, 0.0136], ["N", 0.3376, 0.0057, 0.0136], ["N", 0.1692, 0.1685, 0.0154], ["N", 0.3407, 0.5046, 0.0144], ["N", 0.5053, 0.8371, 0.0145], ["N", 0.5029, 0.3348, 0.0128], ["N", 0.6701, 0.6666, 0.0129], ["N", 0.8379, 0.0062, 0.0148], ["N", 0.6697, 0.1652, 0.012], ["N", 0.8382, 0.4969, 0.0097], ["N", 0.9999, 0.8344, 0.0135], ["N", 0.004, 0.3387, 0.013], ["Ga", 0.1671, 0.667, 0.0544], ["Ga", 0.3341, 0.0008, 0.0546], ["Ga", 0.167, 0.1666, 0.0554], ["Ga", 0.3351, 0.5007, 0.0549], ["Ga", 0.5008, 0.834, 0.055], ["Ga", 0.5008, 0.3339, 0.054], ["Ga", 0.6672, 0.6661, 0.0539], ["Ga", 0.8341, 0.0015, 0.055], ["Ga", 0.6675, 0.1666, 0.0537], ["Ga", 0.8345, 0.4994, 0.0526], ["Ga", 0.9993, 0.8331, 0.0543], ["Ga", 0.9999, 0.3343, 0.054], ["N", 0.0, 0.5, 0.068], ["N", 0.1667, 0.8333, 0.068], ["N", 0.0, 0.0, 0.068], ["N", 0.1667, 0.3333, 0.068], ["N", 0.3333, 0.6667, 0.068], ["N", 0.3333, 0.1667, 0.068], ["N", 0.5, 0.5, 0.068], ["N", 0.6667, 0.8333, 0.068], ["N", 0.5, 0.0, 0.068], ["N", 0.6667, 0.3333, 0.068], ["N", 0.8333, 0.6667, 0.068], ["N", 0.8333, 0.1667, 0.068], ["Ga", 0.0, 0.5, 0.1091], ["Ga", 0.1667, 0.8333, 0.1091], ["Ga", 0.0, 0.0, 0.1091], ["Ga", 0.1667, 0.3333, 0.1091], ["Ga", 0.3333, 0.6667, 0.1091], ["Ga", 0.3333, 0.1667, 0.1091], ["Ga", 0.5, 0.5, 0.1091], ["Ga", 0.6667, 0.8333, 0.1091], ["Ga", 0.5, 0.0, 0.1091], ["Ga", 0.6667, 0.3333, 0.1091], ["Ga", 0.8333, 0.6667, 0.1091], ["Ga", 0.8333, 0.1667, 0.1091], ["N", 0.1667, 0.6667, 0.1226], ["N", 0.3333, 1.0, 0.1226], ["N", 0.1667, 0.1667, 0.1226], ["N", 0.3333, 0.5, 0.1226], ["N", 0.5, 0.8333, 0.1226], ["N", 0.5, 0.3333, 0.1226], ["N", 0.6667, 0.6667, 0.1226], ["N", 0.8333, 1.0, 0.1226], ["N", 0.6667, 0.1667, 0.1226], ["N", 0.8333, 0.5, 0.1226], ["N", 0.0, 0.8333, 0.1226], ["N", 1.0, 0.3333, 0.1226], ["Ga", 0.1667, 0.6667, 0.1637], ["Ga", 0.3333, 1.0, 0.1637], ["Ga", 0.1667, 0.1667, 0.1637], ["Ga", 0.3333, 0.5, 0.1637], ["Ga", 0.5, 0.8333, 0.1637], ["Ga", 0.5, 0.3333, 0.1637], ["Ga", 0.6667, 0.6667, 0.1637], ["Ga", 0.8333, 1.0, 0.1637], ["Ga", 0.6667, 0.1667, 0.1637], ["Ga", 0.8333, 0.5, 0.1637], ["Ga", 0.0, 0.8333, 0.1637], ["Ga", 1.0, 0.3333, 0.1637], ["N", 0.0, 0.5, 0.1771], ["N", 0.1667, 0.8333, 0.1771], ["N", 0.0, 0.0, 0.1771], ["N", 0.1667, 0.3333, 0.1771], ["N", 0.3333, 0.6667, 0.1771], ["N", 0.3333, 0.1667, 0.1771], ["N", 0.5, 0.5, 0.1771], ["N", 0.6667, 0.8333, 0.1771], ["N", 0.5, 0.0, 0.1771], ["N", 0.6667, 0.3333, 0.1771], ["N", 0.8333, 0.6667, 0.1771], ["N", 0.8333, 0.1667, 0.1771], ["Ga", 0.0, 0.5, 0.2183], ["Ga", 0.1667, 0.8333, 0.2183], ["Ga", 0.0, 0.0, 0.2183], ["Ga", 0.1667, 0.3333, 0.2183], ["Ga", 0.3333, 0.6667, 0.2183], ["Ga", 0.3333, 0.1667, 0.2183], ["Ga", 0.5, 0.5, 0.2183], ["Ga", 0.6667, 0.8333, 0.2183], ["Ga", 0.5, 0.0, 0.2183], ["Ga", 0.6667, 0.3333, 0.2183], ["Ga", 0.8333, 0.6667, 0.2183], ["Ga", 0.8333, 0.1667, 0.2183], ["N", 0.1667, 0.6667, 0.2317], ["N", 0.3333, 1.0, 0.2317], ["N", 0.1667, 0.1667, 0.2317], ["N", 0.3333, 0.5, 0.2317], ["N", 0.5, 0.8333, 0.2317], ["N", 0.5, 0.3333, 0.2317], ["N", 0.6667, 0.6667, 0.2317], ["N", 0.8333, 1.0, 0.2317], ["N", 0.6667, 0.1667, 0.2317], ["N", 0.8333, 0.5, 0.2317], ["N", 0.0, 0.8333, 0.2317], ["N", 1.0, 0.3333, 0.2317], ["H", 0.3333, 1.0, 0.2531], ["H", 0.1667, 0.1667, 0.2531], ["H", 0.3333, 0.5, 0.2531], ["H", 0.5, 0.8333, 0.2531], ["H", 0.6667, 0.6667, 0.2531], ["H", 0.6667, 0.1667, 0.2531], ["H", 0.8333, 0.5, 0.2531], ["H", 0.0, 0.8333, 0.2531], ["H", 1.0, 0.3333, 0.2531], ["O", 0.9947, 0.7212, 0.9131], ["O", 0.9562, 0.5878, 0.8205], ["O", 0.8435, 0.4656, 0.9351], ["O", 0.0937, 0.1139, 0.8133], ["O", 0.8293, 0.2194, 0.6284], ["Si", 0.7882, 0.0509, 0.8454], ["O", 0.413, 0.3478, 0.9077], ["O", 0.3201, 0.1576, 0.6278], ["O", 0.9473, 0.1977, 0.847], ["Sn", 0.349, 0.02, 0.6531], ["O", 0.6486, 0.0159, 0.6776], ["O", 0.0158, 0.0603, 0.9649], ["O", 0.5134, 0.6797, 0.6771], ["Sn", 0.0282, 0.8576, 0.7339], ["O", 0.9587, 0.9541, 0.7087], ["O", 0.6736, 0.2525, 0.8025], ["Si", 0.3051, 0.9042, 0.9424], ["O", 0.3846, 0.6706, 0.9622], ["O", 0.5572, 0.7165, 0.911], ["O", 0.1856, 0.8579, 0.7145], ["O", 0.8535, 0.684, 0.9603], ["O", 0.051, 0.5732, 0.8783], ["O", 0.1917, 0.8394, 0.8709], ["Si", 0.1603, 0.1915, 0.9515], ["O", 0.2967, 0.1717, 0.9611], ["Sn", 0.1242, 0.2996, 0.8185], ["O", 0.8938, 0.6391, 0.7199], ["Si", 0.2388, 0.61, 0.9416], ["O", 0.5805, 0.5985, 0.852], ["O", 0.5075, 0.1594, 0.6753], ["O", 0.8118, 0.1599, 0.7261], ["O", 0.7606, 0.7427, 0.8058], ["O", 0.4877, 0.8076, 0.8522], ["Sn", 0.3423, 0.8528, 0.8465], ["O", 0.104, 0.547, 0.9611], ["O", 0.7848, 0.3784, 0.8579], ["O", 0.6369, 0.3316, 0.6269], ["O", 0.2206, 0.5292, 0.679], ["O", 0.5144, 0.4791, 0.9604], ["Sn", 0.487, 0.2217, 0.8071], ["O", 0.6643, 0.4945, 0.6716], ["O", 0.6987, 0.8757, 0.9646], ["O", 0.1072, 0.1801, 0.9197], ["O", 0.3169, 0.1264, 0.7861], ["O", 0.8634, 0.2033, 0.9597], ["Sn", 0.6087, 0.2081, 0.8635], ["O", 0.1969, 0.3493, 0.6278], ["Si", 0.0394, 0.713, 0.8809], ["Sn", 0.9648, 0.1307, 0.7131], ["Si", 0.6453, 0.4787, 0.6382], ["O", 0.0835, 0.5468, 0.7787], ["O", 0.3348, 0.5628, 0.7434], ["Si", 0.149, 0.0361, 0.7928], ["O", 0.2884, 0.7644, 0.9261], ["O", 0.1282, 0.2927, 0.7273], ["Sn", 0.5235, 0.8449, 0.6524], ["O", 0.5713, 0.562, 0.742], ["Sn", 0.9526, 0.3744, 0.8677], ["O", 0.3483, 0.0294, 0.9207], ["Sn", 0.7494, 0.7528, 0.8864], ["Sn", 0.444, 0.5209, 0.7744], ["Sn", 0.8971, 0.0839, 0.9272], ["Si", 0.0482, 0.8946, 0.6484], ["Sn", 0.8651, 0.5835, 0.6801], ["O", 0.2641, 0.5173, 0.9189], ["O", 0.4748, 0.6805, 0.7966], ["Si", 0.9533, 0.5732, 0.7468], ["O", 0.6976, 0.0912, 0.8654], ["Sn", 0.6786, 0.196, 0.6549], ["O", 0.2394, 0.3888, 0.7841], ["Sn", 0.443, 0.5187, 0.9259], ["Sn", 0.2194, 0.7104, 0.699], ["Sn", 0.7709, 0.2331, 0.7678], ["Sn", 0.6175, 0.7828, 0.8244], ["Sn", 0.6052, 0.9964, 0.7205], ["O", 0.988, 0.7132, 0.7654], ["O", 0.4544, 0.9469, 0.9611], ["O", 0.3416, 0.8401, 0.6655], ["O", 0.0171, 0.2158, 0.6724], ["O", 0.1697, 0.0142, 0.6701], ["O", 0.1793, 0.8651, 0.9632], ["O", 0.7199, 0.5938, 0.9105], ["O", 0.5101, 0.4905, 0.6271], ["O", 0.5815, 0.0971, 0.7523], ["O", 0.6042, 0.2386, 0.9046], ["O", 0.923, 0.7743, 0.6646], ["Si", 0.0948, 0.5848, 0.8115], ["O", 0.5068, 0.0146, 0.6277], ["O", 0.6729, 0.8656, 0.7289], ["O", 0.7723, 0.8958, 0.8565], ["O", 0.0736, 0.0039, 0.7625], ["O", 0.8354, 0.3687, 0.6744], ["O", 0.3074, 0.3891, 0.8418], ["O", 0.7859, 0.6015, 0.6241], ["O", 0.2003, 0.3403, 0.9649], ["O", 0.6876, 0.041, 0.9222], ["O", 0.5029, 0.4249, 0.8043], ["O", 0.862, 0.9085, 0.9114], ["Sn", 0.0276, 0.413, 0.6601], ["O", 0.5062, 0.3139, 0.8474], ["Sn", 0.4564, 0.2309, 0.9316], ["O", 0.8239, 0.4209, 0.7527], ["Sn", 0.1291, 0.4276, 0.7538], ["O", 0.0851, 0.4526, 0.8313], ["O", 0.1534, 0.8616, 0.6288], ["O", 0.7251, 0.9958, 0.8144], ["O", 0.0521, 0.6138, 0.6724], ["O", 0.0172, 0.0051, 0.6298], ["Sn", 0.9257, 0.7456, 0.8185], ["Si", 0.4713, 0.4415, 0.8393], ["Si", 0.8521, 0.6144, 0.9307], ["O", 0.115, 0.898, 0.811], ["O", 0.6062, 0.2538, 0.9602], ["O", 0.4169, 0.8029, 0.7159], ["O", 0.3362, 0.3427, 0.6742], ["O", 0.2391, 0.7259, 0.8164], ["O", 0.6777, 0.8736, 0.6279], ["O", 0.0703, 0.5066, 0.6238], ["Sn", 0.7605, 0.2624, 0.9315], ["O", 0.3885, 0.6674, 0.6277], ["O", 0.4474, 0.0636, 0.8391], ["Sn", 0.1784, 0.1937, 0.6535], ["O", 0.9112, 0.27, 0.9049], ["Sn", 0.513, 0.6798, 0.7204], ["Sn", 0.3649, 0.5115, 0.6547], ["Sn", 0.5546, 0.8552, 0.939], ["O", 0.0754, 0.5555, 0.728], ["O", 0.9157, 0.7346, 0.863], ["O", 0.961, 0.2687, 0.7789]]}, "structure_after_r2scan": {"lattice_angstrom": [[9.567, 5.524, 0.0], [-9.567, 5.524, 0.0], [0.0, 0.0, 47.599]], "sites_fractional": [["Ga", 0.0004, 0.4955, 0.5892], ["Ga", 0.1605, 0.8313, 0.5898], ["Ga", 0.9957, 0.9981, 0.5899], ["Ga", 0.1633, 0.3335, 0.589], ["Ga", 0.3314, 0.6641, 0.5904], ["Ga", 0.3308, 0.1661, 0.5893], ["Ga", 0.4967, 0.5, 0.5876], ["Ga", 0.6633, 0.8351, 0.591], ["Ga", 0.4976, 0.9987, 0.5883], ["Ga", 0.6642, 0.3307, 0.5878], ["Ga", 0.8245, 0.6574, 0.588], ["Ga", 0.8298, 0.1687, 0.5918], ["N", 0.1675, 0.6693, 0.5766], ["N", 0.3289, 0.9978, 0.5763], ["N", 0.163, 0.1645, 0.5764], ["N", 0.33, 0.4987, 0.5756], ["N", 0.4961, 0.832, 0.576], ["N", 0.497, 0.3323, 0.5753], ["N", 0.6626, 0.6685, 0.5757], ["N", 0.8322, 0.0025, 0.5773], ["N", 0.6638, 0.1647, 0.5758], ["N", 0.8337, 0.4947, 0.5751], ["N", 0.9925, 0.8289, 0.5768], ["N", 0.9966, 0.3274, 0.5754], ["Ga", 0.1674, 0.6674, 0.5354], ["Ga", 0.3329, 0.9997, 0.5351], ["Ga", 0.166, 0.1666, 0.5352], ["Ga", 0.3326, 0.5001, 0.5347], ["Ga", 0.4996, 0.8328, 0.5352], ["Ga", 0.4995, 0.333, 0.5346], ["Ga", 0.6662, 0.6678, 0.5349], ["Ga", 0.8332, 0.001, 0.5359], ["Ga", 0.6671, 0.1664, 0.5349], ["Ga", 0.834, 0.4992, 0.5345], ["Ga", 0.9992, 0.8331, 0.5352], ["Ga", 0.9991, 0.3319, 0.535], ["N", 0.0, 0.5, 0.5214], ["N", 0.1667, 0.8333, 0.5214], ["N", 0.0, 0.0, 0.5214], ["N", 0.1667, 0.3333, 0.5214], ["N", 0.3333, 0.6667, 0.5214], ["N", 0.3333, 0.1667, 0.5214], ["N", 0.5, 0.5, 0.5214], ["N", 0.6667, 0.8333, 0.5214], ["N", 0.5, 0.0, 0.5214], ["N", 0.6667, 0.3333, 0.5214], ["N", 0.8333, 0.6667, 0.5214], ["N", 0.8333, 0.1667, 0.5214], ["Ga", 0.0, 0.5, 0.4803], ["Ga", 0.1667, 0.8333, 0.4803], ["Ga", 0.0, 0.0, 0.4803], ["Ga", 0.1667, 0.3333, 0.4803], ["Ga", 0.3333, 0.6667, 0.4803], ["Ga", 0.3333, 0.1667, 0.4803], ["Ga", 0.5, 0.5, 0.4803], ["Ga", 0.6667, 0.8333, 0.4803], ["Ga", 0.5, 0.0, 0.4803], ["Ga", 0.6667, 0.3333, 0.4803], ["Ga", 0.8333, 0.6667, 0.4803], ["Ga", 0.8333, 0.1667, 0.4803], ["N", 0.1667, 0.6667, 0.4669], ["N", 0.3333, 1.0, 0.4669], ["N", 0.1667, 0.1667, 0.4669], ["N", 0.3333, 0.5, 0.4669], ["N", 0.5, 0.8333, 0.4669], ["N", 0.5, 0.3333, 0.4669], ["N", 0.6667, 0.6667, 0.4669], ["N", 0.8333, 1.0, 0.4669], ["N", 0.6667, 0.1667, 0.4669], ["N", 0.8333, 0.5, 0.4669], ["N", 0.0, 0.8333, 0.4669], ["N", 1.0, 0.3333, 0.4669], ["Ga", 0.1667, 0.6667, 0.4258], ["Ga", 0.3333, 1.0, 0.4258], ["Ga", 0.1667, 0.1667, 0.4258], ["Ga", 0.3333, 0.5, 0.4258], ["Ga", 0.5, 0.8333, 0.4258], ["Ga", 0.5, 0.3333, 0.4258], ["Ga", 0.6667, 0.6667, 0.4258], ["Ga", 0.8333, 1.0, 0.4258], ["Ga", 0.6667, 0.1667, 0.4258], ["Ga", 0.8333, 0.5, 0.4258], ["Ga", 0.0, 0.8333, 0.4258], ["Ga", 1.0, 0.3333, 0.4258], ["N", 0.0, 0.5, 0.4123], ["N", 0.1667, 0.8333, 0.4123], ["N", 0.0, 0.0, 0.4123], ["N", 0.1667, 0.3333, 0.4123], ["N", 0.3333, 0.6667, 0.4123], ["N", 0.3333, 0.1667, 0.4123], ["N", 0.5, 0.5, 0.4123], ["N", 0.6667, 0.8333, 0.4123], ["N", 0.5, 0.0, 0.4123], ["N", 0.6667, 0.3333, 0.4123], ["N", 0.8333, 0.6667, 0.4123], ["N", 0.8333, 0.1667, 0.4123], ["Ga", 0.0, 0.5, 0.3712], ["Ga", 0.1667, 0.8333, 0.3712], ["Ga", 0.0, 0.0, 0.3712], ["Ga", 0.1667, 0.3333, 0.3712], ["Ga", 0.3333, 0.6667, 0.3712], ["Ga", 0.3333, 0.1667, 0.3712], ["Ga", 0.5, 0.5, 0.3712], ["Ga", 0.6667, 0.8333, 0.3712], ["Ga", 0.5, 0.0, 0.3712], ["Ga", 0.6667, 0.3333, 0.3712], ["Ga", 0.8333, 0.6667, 0.3712], ["Ga", 0.8333, 0.1667, 0.3712], ["N", 0.1667, 0.6667, 0.3578], ["N", 0.3333, 1.0, 0.3578], ["N", 0.1667, 0.1667, 0.3578], ["N", 0.3333, 0.5, 0.3578], ["N", 0.5, 0.8333, 0.3578], ["N", 0.5, 0.3333, 0.3578], ["N", 0.6667, 0.6667, 0.3578], ["N", 0.8333, 1.0, 0.3578], ["N", 0.6667, 0.1667, 0.3578], ["N", 0.8333, 0.5, 0.3578], ["N", 0.0, 0.8333, 0.3578], ["N", 1.0, 0.3333, 0.3578], ["H", 0.3333, 1.0, 0.3363], ["H", 0.1667, 0.1667, 0.3363], ["H", 0.3333, 0.5, 0.3363], ["H", 0.5, 0.8333, 0.3363], ["H", 0.6667, 0.6667, 0.3363], ["H", 0.6667, 0.1667, 0.3363], ["H", 0.8333, 0.5, 0.3363], ["H", 0.0, 0.8333, 0.3363], ["H", 1.0, 0.3333, 0.3363], ["Ga", 0.0158, 0.507, 0.9965], ["Ga", 0.1672, 0.8371, 0.001], ["Ga", 0.0, 0.0024, 0.0019], ["Ga", 0.1717, 0.3379, 0.0026], ["Ga", 0.3414, 0.6699, 0.0018], ["Ga", 0.3313, 0.1695, 0.0013], ["Ga", 0.5024, 0.5018, 0.9984], ["Ga", 0.6734, 0.8374, 0.0017], ["Ga", 0.4984, 0.9979, 0.0003], ["Ga", 0.662, 0.3271, 0.9977], ["Ga", 0.8352, 0.6667, 0.9979], ["Ga", 0.8395, 0.1697, 0.999], ["N", 0.1737, 0.6727, 0.0136], ["N", 0.3367, 0.0054, 0.0136], ["N", 0.1684, 0.1681, 0.0154], ["N", 0.34, 0.5041, 0.0144], ["N", 0.5044, 0.8367, 0.0144], ["N", 0.502, 0.3344, 0.0128], ["N", 0.6697, 0.6666, 0.0129], ["N", 0.8372, 0.0061, 0.0148], ["N", 0.6683, 0.1646, 0.0121], ["N", 0.8373, 0.496, 0.0097], ["N", 0.9991, 0.8339, 0.0134], ["N", 0.0035, 0.3384, 0.0131], ["Ga", 0.167, 0.6669, 0.0544], ["Ga", 0.334, 0.0009, 0.0546], ["Ga", 0.1669, 0.1666, 0.0555], ["Ga", 0.335, 0.5007, 0.0549], ["Ga", 0.5006, 0.8339, 0.055], ["Ga", 0.5007, 0.3339, 0.0541], ["Ga", 0.6671, 0.6661, 0.054], ["Ga", 0.8339, 0.0014, 0.055], ["Ga", 0.6672, 0.1665, 0.0538], ["Ga", 0.8343, 0.4993, 0.0527], ["Ga", 0.9992, 0.833, 0.0544], ["Ga", 0.9999, 0.3344, 0.0541], ["N", 0.0, 0.5, 0.068], ["N", 0.1667, 0.8333, 0.068], ["N", 0.0, 0.0, 0.068], ["N", 0.1667, 0.3333, 0.068], ["N", 0.3333, 0.6667, 0.068], ["N", 0.3333, 0.1667, 0.068], ["N", 0.5, 0.5, 0.068], ["N", 0.6667, 0.8333, 0.068], ["N", 0.5, 0.0, 0.068], ["N", 0.6667, 0.3333, 0.068], ["N", 0.8333, 0.6667, 0.068], ["N", 0.8333, 0.1667, 0.068], ["Ga", 0.0, 0.5, 0.1091], ["Ga", 0.1667, 0.8333, 0.1091], ["Ga", 0.0, 0.0, 0.1091], ["Ga", 0.1667, 0.3333, 0.1091], ["Ga", 0.3333, 0.6667, 0.1091], ["Ga", 0.3333, 0.1667, 0.1091], ["Ga", 0.5, 0.5, 0.1091], ["Ga", 0.6667, 0.8333, 0.1091], ["Ga", 0.5, 0.0, 0.1091], ["Ga", 0.6667, 0.3333, 0.1091], ["Ga", 0.8333, 0.6667, 0.1091], ["Ga", 0.8333, 0.1667, 0.1091], ["N", 0.1667, 0.6667, 0.1226], ["N", 0.3333, 1.0, 0.1226], ["N", 0.1667, 0.1667, 0.1226], ["N", 0.3333, 0.5, 0.1226], ["N", 0.5, 0.8333, 0.1226], ["N", 0.5, 0.3333, 0.1226], ["N", 0.6667, 0.6667, 0.1226], ["N", 0.8333, 1.0, 0.1226], ["N", 0.6667, 0.1667, 0.1226], ["N", 0.8333, 0.5, 0.1226], ["N", 0.0, 0.8333, 0.1226], ["N", 1.0, 0.3333, 0.1226], ["Ga", 0.1667, 0.6667, 0.1637], ["Ga", 0.3333, 1.0, 0.1637], ["Ga", 0.1667, 0.1667, 0.1637], ["Ga", 0.3333, 0.5, 0.1637], ["Ga", 0.5, 0.8333, 0.1637], ["Ga", 0.5, 0.3333, 0.1637], ["Ga", 0.6667, 0.6667, 0.1637], ["Ga", 0.8333, 1.0, 0.1637], ["Ga", 0.6667, 0.1667, 0.1637], ["Ga", 0.8333, 0.5, 0.1637], ["Ga", 0.0, 0.8333, 0.1637], ["Ga", 1.0, 0.3333, 0.1637], ["N", 0.0, 0.5, 0.1771], ["N", 0.1667, 0.8333, 0.1771], ["N", 0.0, 0.0, 0.1771], ["N", 0.1667, 0.3333, 0.1771], ["N", 0.3333, 0.6667, 0.1771], ["N", 0.3333, 0.1667, 0.1771], ["N", 0.5, 0.5, 0.1771], ["N", 0.6667, 0.8333, 0.1771], ["N", 0.5, 0.0, 0.1771], ["N", 0.6667, 0.3333, 0.1771], ["N", 0.8333, 0.6667, 0.1771], ["N", 0.8333, 0.1667, 0.1771], ["Ga", 0.0, 0.5, 0.2183], ["Ga", 0.1667, 0.8333, 0.2183], ["Ga", 0.0, 0.0, 0.2183], ["Ga", 0.1667, 0.3333, 0.2183], ["Ga", 0.3333, 0.6667, 0.2183], ["Ga", 0.3333, 0.1667, 0.2183], ["Ga", 0.5, 0.5, 0.2183], ["Ga", 0.6667, 0.8333, 0.2183], ["Ga", 0.5, 0.0, 0.2183], ["Ga", 0.6667, 0.3333, 0.2183], ["Ga", 0.8333, 0.6667, 0.2183], ["Ga", 0.8333, 0.1667, 0.2183], ["N", 0.1667, 0.6667, 0.2317], ["N", 0.3333, 1.0, 0.2317], ["N", 0.1667, 0.1667, 0.2317], ["N", 0.3333, 0.5, 0.2317], ["N", 0.5, 0.8333, 0.2317], ["N", 0.5, 0.3333, 0.2317], ["N", 0.6667, 0.6667, 0.2317], ["N", 0.8333, 1.0, 0.2317], ["N", 0.6667, 0.1667, 0.2317], ["N", 0.8333, 0.5, 0.2317], ["N", 0.0, 0.8333, 0.2317], ["N", 1.0, 0.3333, 0.2317], ["H", 0.3333, 1.0, 0.2531], ["H", 0.1667, 0.1667, 0.2531], ["H", 0.3333, 0.5, 0.2531], ["H", 0.5, 0.8333, 0.2531], ["H", 0.6667, 0.6667, 0.2531], ["H", 0.6667, 0.1667, 0.2531], ["H", 0.8333, 0.5, 0.2531], ["H", 0.0, 0.8333, 0.2531], ["H", 1.0, 0.3333, 0.2531], ["O", 0.9879, 0.7157, 0.9132], ["O", 0.9447, 0.5779, 0.8209], ["O", 0.8361, 0.4604, 0.9355], ["O", 0.0809, 0.1038, 0.8131], ["O", 0.8263, 0.2137, 0.6293], ["Si", 0.7771, 0.0426, 0.8458], ["O", 0.4089, 0.3442, 0.9081], ["O", 0.3154, 0.1517, 0.628], ["O", 0.936, 0.1888, 0.8474], ["Sn", 0.3433, 0.013, 0.6531], ["O", 0.6406, 0.0084, 0.6781], ["O", 0.0134, 0.0586, 0.9649], ["O", 0.5051, 0.6707, 0.6772], ["Sn", 0.0186, 0.8454, 0.7343], ["O", 0.9509, 0.9434, 0.7092], ["O", 0.6617, 0.2434, 0.8029], ["Si", 0.3016, 0.9005, 0.9423], ["O", 0.3823, 0.6691, 0.9623], ["O", 0.5567, 0.7158, 0.911], ["O", 0.1761, 0.8461, 0.7153], ["O", 0.8478, 0.6802, 0.9604], ["O", 0.0422, 0.5667, 0.8783], ["O", 0.1846, 0.8331, 0.8713], ["Si", 0.1574, 0.1901, 0.9514], ["O", 0.2939, 0.1703, 0.9611], ["Sn", 0.1102, 0.2887, 0.8182], ["O", 0.8852, 0.6273, 0.7209], ["Si", 0.2368, 0.6068, 0.9416], ["O", 0.5651, 0.5882, 0.8517], ["O", 0.5008, 0.1539, 0.6753], ["O", 0.8058, 0.1487, 0.7269], ["O", 0.7514, 0.7342, 0.8064], ["O", 0.4743, 0.7958, 0.8522], ["Sn", 0.3314, 0.8437, 0.8463], ["O", 0.1015, 0.5445, 0.961], ["O", 0.776, 0.3702, 0.858], ["O", 0.6355, 0.3285, 0.6272], ["O", 0.211, 0.5182, 0.6789], ["O", 0.5113, 0.4778, 0.9606], ["Sn", 0.4756, 0.2126, 0.8076], ["O", 0.6596, 0.489, 0.6719], ["O", 0.6956, 0.8739, 0.9646], ["O", 0.1034, 0.1791, 0.9197], ["O", 0.3067, 0.1186, 0.7865], ["O", 0.8586, 0.2011, 0.96], ["Sn", 0.5994, 0.2009, 0.8634], ["O", 0.188, 0.3421, 0.628], ["Si", 0.0314, 0.7071, 0.881], ["Sn", 0.9583, 0.1205, 0.7132], ["Si", 0.6415, 0.4749, 0.6384], ["O", 0.0703, 0.5371, 0.7786], ["O", 0.3249, 0.5534, 0.7433], ["Si", 0.139, 0.0267, 0.7931], ["O", 0.2864, 0.7615, 0.926], ["O", 0.1197, 0.2799, 0.7286], ["Sn", 0.517, 0.8374, 0.6527], ["O", 0.5622, 0.5531, 0.7423], ["Sn", 0.9446, 0.3683, 0.8677], ["O", 0.3431, 0.0253, 0.9207], ["Sn", 0.7493, 0.7526, 0.8871], ["Sn", 0.4352, 0.5135, 0.7746], ["Sn", 0.8943, 0.0821, 0.9278], ["Si", 0.043, 0.8873, 0.6487], ["Sn", 0.8591, 0.5754, 0.6809], ["O", 0.2641, 0.5152, 0.9189], ["O", 0.4707, 0.6777, 0.7956], ["Si", 0.9463, 0.5618, 0.7481], ["O", 0.6857, 0.0823, 0.8658], ["Sn", 0.672, 0.1889, 0.6551], ["O", 0.2306, 0.386, 0.7849], ["Sn", 0.4431, 0.5174, 0.9259], ["Sn", 0.2116, 0.7008, 0.6993], ["Sn", 0.7626, 0.2217, 0.769], ["Sn", 0.607, 0.7729, 0.8249], ["Sn", 0.5992, 0.9862, 0.7211], ["O", 0.9761, 0.7019, 0.7664], ["O", 0.4509, 0.9442, 0.9611], ["O", 0.3354, 0.8337, 0.6661], ["O", 0.0121, 0.2069, 0.6729], ["O", 0.1649, 0.0074, 0.6703], ["O", 0.1765, 0.8608, 0.9633], ["O", 0.714, 0.5905, 0.9108], ["O", 0.505, 0.485, 0.6274], ["O", 0.5752, 0.0824, 0.7536], ["O", 0.5981, 0.232, 0.9046], ["O", 0.9189, 0.7669, 0.6653], ["Si", 0.0831, 0.5755, 0.8116], ["O", 0.5022, 0.0091, 0.6279], ["O", 0.6656, 0.8541, 0.7287], ["O", 0.7616, 0.8884, 0.8571], ["O", 0.0631, 0.9908, 0.7629], ["O", 0.8279, 0.3587, 0.6754], ["O", 0.2929, 0.3759, 0.8418], ["O", 0.7806, 0.5985, 0.6242], ["O", 0.1969, 0.3383, 0.965], ["O", 0.6841, 0.0377, 0.9223], ["O", 0.4903, 0.4147, 0.8044], ["O", 0.8632, 0.9089, 0.9116], ["Sn", 0.0181, 0.4021, 0.6596], ["O", 0.4955, 0.3055, 0.8477], ["Sn", 0.452, 0.2262, 0.9316], ["O", 0.8158, 0.4084, 0.7534], ["Sn", 0.12, 0.4181, 0.754], ["O", 0.0747, 0.4442, 0.8312], ["O", 0.1488, 0.8551, 0.6291], ["O", 0.7145, 0.9868, 0.8149], ["O", 0.0447, 0.6047, 0.6729], ["O", 0.0124, 0.9981, 0.63], ["Sn", 0.9173, 0.737, 0.8181], ["Si", 0.4577, 0.4312, 0.8394], ["Si", 0.8462, 0.6097, 0.9311], ["O", 0.1072, 0.8907, 0.8119], ["O", 0.6015, 0.2495, 0.9603], ["O", 0.4092, 0.7942, 0.7162], ["O", 0.3304, 0.3357, 0.6742], ["O", 0.2278, 0.7167, 0.8161], ["O", 0.6715, 0.8677, 0.6283], ["O", 0.059, 0.5012, 0.6242], ["Sn", 0.755, 0.2575, 0.9315], ["O", 0.3811, 0.6614, 0.6279], ["O", 0.4368, 0.0546, 0.8393], ["Sn", 0.173, 0.1861, 0.6535], ["O", 0.9065, 0.267, 0.905], ["Sn", 0.5033, 0.6698, 0.7205], ["Sn", 0.3569, 0.5037, 0.6546], ["Sn", 0.5508, 0.8525, 0.9391], ["O", 0.067, 0.545, 0.7284], ["O", 0.9088, 0.7294, 0.8631], ["O", 0.9535, 0.2597, 0.7805]]}, "definitions": "The barrier for holes is the channel's valence edge less the insulator's, and that for electrons is the insulator's conduction edge less the channel's. By our own rule, the glass's valence edge passes over one filled level for every 20 anions, which in oxides usually puts it 0.2 to 0.7 eV under the highest, and with nitrogen can put it further. Its conduction edge passes over up to as many empty levels that are spread over fewer than ten atoms.", "run_times": ["r²SCAN and HSE06 on the channel's crystal (4 atoms): 11 s on 16 vCPUs (Intel Xeon).", "melt, quench and vibrations of the glass with PET-MAD, 6 runs (111 atoms): 2,125 to 2,832 s each on 4 vCPUs (AMD EPYC).", "r²SCAN relaxation of the glass in the DFT code, 6 runs (111 atoms): 274 to 1,076 s each on 16 vCPUs (AMD EPYC, Intel Xeon).", "levels of the glass in the DFT code, once with HSE06 and twice with dielectric-dependent PBE0, 6 runs (111 atoms): 330 to 627 s each on 16 vCPUs (AMD EPYC, Intel Xeon).", "melt and quench of the insulator on the channel with PET-MAD, 10 runs (297 atoms): 1,332 to 1,778 s each on 16 vCPUs (AMD EPYC).", "r²SCAN relaxation of the stack in the DFT code, 10 runs (387 atoms): 446 to 1,909 s each on 16 vCPUs (AMD EPYC, Intel Xeon)."]}